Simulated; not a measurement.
{"formula": "KMg2Cl5", "space_group": "Cmcm", "property": "Bader charges", "method": {"name": "r²SCAN, with Bader's analysis of the density", "program": "our DFT code", "known_error": "In our tests on over 100 crystals, our DFT code's and VASP's mean charges of an element differed by 0.01 e in the median, and by about 0.3 e at most, in perchlorates, where our DFT code's match a calculation with all the electrons."}, "notes": ["A Bader charge is not an oxidation state: in a salt it's usually smaller, and in an alloy it also counts how the atoms share the space.", "Our own script averages the atoms' charges, and gives any maximum of the density on a bond between two like atoms of a non-metal or metalloid to those atoms.", "The remaining notes are on the crystal's structure and ground state.", "The gap of a halide in r²SCAN is typically 25 to 35% too narrow, by our tests."], "structure": {"cell": {"a": 5.16, "b": 11.72, "c": 12.606}, "sites": [["K", "4c", 0, 0.0158, 0.25], ["Mg", "8f", 0, 0.3545, 0.0569], ["Cl", "4c", 0, 0.2885, 0.25], ["Cl", "8f", 0, 0.1646, 0.5376], ["Cl", "8f", 0, 0.4488, 0.6186]], "relaxed_in": "r²SCAN", "starting_structure": "a calculated one from the Alexandria database"}, "values": {"mean_charges_e": {"K": 0.87, "Mg": 1.75, "Cl": -0.87}, "mean_basin_volumes_Å3": {"K": 20.7, "Mg": 5.7, "Cl": 31.5}}, "ground_state": {"method": "r²SCAN", "program": "our DFT code", "energy_above_hull_meV_per_atom": 42, "magnetic_order": "none"}, "run_times": {"this_property": ["Our DFT code, r²SCAN single point with Bader charges (16 atoms, 147 k-points): 11 s on 4 vCPUs (AMD EPYC)."]}}